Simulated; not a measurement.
{"formula": "LaSb5O12", "space_group": "R-3m", "property": "band gap under pressure", "method": {"name": "r²SCAN, from cells of slightly less and more volume with the shape and atoms relaxed, at 0 K", "program": "dft", "known_error": "In our tests of r²SCAN on nine mostly stiff crystals without moments, the gap's dE/d ln V was on average 1.0 eV from the measured one and its dE/dP 7 meV per GPa, though a soft crystal's error per GPa can be many times that."}, "notes": ["The slopes leave out spin–orbit coupling, which can change them.", "The remaining notes are on the crystal's structure and ground state.", "The gap in r²SCAN is typically 20 to 30% too narrow, by our tests."], "values": {"gap_slope_with_pressure_meV_per_GPa": 38.6, "gap_slope_with_log_volume_eV": -3.5, "least_direct_gap_slope_with_log_volume_eV": -4.37, "hydrostatic_bulk_modulus_GPa": 90.6}, "structure": {"cell": {"a": 7.307, "c": 16.551}, "sites": [["La", "3a", 0, 0, 0], ["Sb", "6c", 0, 0, 0.3476], ["Sb", "9d", 0.5, 0, 0.5], ["O", "18h", 0.1247, 0.8753, 0.1338], ["O", "18h", 0.1317, 0.8683, 0.7167]], "relaxed_in": "r²SCAN", "starting_structure": "a measured one from the Crystallography Open Database"}, "ground_state": {"method": "r²SCAN", "program": "dft", "energy_above_hull_meV_per_atom": 0, "band_gap_eV": 3.91, "band_gap_with_spin_orbit_eV": 3.9, "magnetic_order": "none"}, "notes_on_the_results": {"notes": ["With 2% less and more volume (steps of 0.02 in ln V), and the shape and atoms relaxed, the pressure changes by +1.90 and −1.73 GPa, which is a bulk modulus of 90.6 GPa. Each 1% of volume changes a by 0.22% and c by 0.55%.", "The r²SCAN gap changes by +67 meV when squeezed and by −73 meV when stretched, so dE/d ln V is −3.50 eV and dE/dP is 38.6 meV per GPa.", "The least direct gap changes by +85 meV when squeezed and by −90 meV when stretched, so its dE/d ln V is −4.37 eV and its dE/dP is 48.3 meV per GPa."]}, "run_times": {"this_property": ["r²SCAN relaxation in a fixed cell, 5 runs (18 atoms, 175 k-points): from 8 s (1 step) to 40 s (6 steps) on 16 vCPUs (AMD EPYC), summing to 1.8 min.", "r²SCAN single point with band energies, 3 runs (18 atoms, 50 k-points): from 11 s (bands at 16 k-points) to 15 s (bands at 27 k-points) on 4 vCPUs (AMD EPYC), summing to 41 s.", "Together these used 32 vCPU-minutes."]}}